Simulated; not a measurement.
{"material": "amorphous C₄₉H₂₄Si₁₇N₁₀ at 1.893 g/cm³", "nominal_atomic_percent": {"C": 49.0, "H": 24.0, "N": 10.0, "Si": 17.0}, "how_its_cells_were_made": "Learned potentials (NEPs) cooled 6 melts of about 120 atoms (starting temperature 3500 to 4000 K) at 7.7 to 35 K/ps, at the stated density. Of several coolings of each, the amorphous one of lowest energy was annealed by the learned potential PET-MAD. The amorphous ones were 6 from NEP89. VASP, in r²SCAN+rVV10 without spin, then relaxed each glass's atoms at 0 K. Springs hindered gas molecules from forming while it was hot. The density is an input. So fast a quench leaves far more dangling bonds than a real film has, and the composition may really crystallise or unmix.", "cell": "Number 2 of 6. One cell's values scatter about the glass's.", "atoms_in_the_cell": {"C": 60, "H": 30, "N": 12, "Si": 21}, "structure": {"method": "A learned potential's quench, last relaxed in r²SCAN+rVV10 by our DFT code.", "cubic_cell_side_angstrom": 10.979, "positions_angstrom": {"C": [[1.06, 10.68, 9.42], [8.07, 10.23, 3.64], [0.82, 6.9, 8.05], [7.19, 2.55, 1.58], [1.71, 0.94, 9.14], [9.32, 0.94, 9.1], [3.94, 10.79, 6.35], [4.22, 6.25, 4.6], [0.22, 9.73, 2.65], [5.92, 2.33, 9.85], [4.49, 1.11, 5.96], [3.56, 8.42, 5.94], [5.51, 6.13, 9.75], [2.0, 3.3, 9.43], [4.87, 7.92, 1.1], [7.48, 9.03, 6.2], [8.71, 3.14, 5.93], [2.66, 8.34, 7.05], [3.5, 2.12, 7.95], [5.42, 2.62, 3.97], [3.99, 4.48, 8.87], [5.05, 1.27, 4.63], [2.49, 3.1, 2.05], [3.2, 3.28, 8.71], [8.62, 2.15, 4.67], [1.26, 2.17, 9.69], [3.1, 10.71, 7.51], [7.53, 10.53, 6.51], [4.38, 2.17, 6.84], [5.21, 4.7, 9.5], [7.16, 6.01, 6.32], [6.02, 3.67, 10.16], [8.47, 10.85, 2.48], [3.15, 4.05, 1.38], [9.35, 2.3, 9.4], [6.32, 10.9, 9.96], [0.21, 1.41, 5.83], [5.15, 9.23, 1.03], [10.13, 0.35, 6.17], [1.52, 9.46, 8.96], [8.74, 3.26, 8.49], [10.01, 8.21, 4.37], [6.48, 1.17, 10.51], [9.71, 7.36, 5.57], [4.19, 9.64, 5.57], [8.16, 2.58, 7.25], [2.79, 0.92, 8.22], [5.15, 7.07, 8.85], [10.75, 9.01, 3.65], [2.48, 9.47, 7.88], [9.64, 6.03, 4.98], [5.03, 9.73, 4.34], [5.23, 0.14, 3.89], [1.86, 7.14, 7.21], [7.22, 1.22, 0.83], [4.7, 3.88, 4.38], [7.67, 0.01, 1.28], [3.85, 7.27, 5.18], [8.45, 6.77, 8.61], [4.96, 5.19, 4.04]], "H": [[4.75, 6.81, 7.87], [3.91, 7.55, 1.45], [0.34, 5.92, 7.93], [4.58, 9.13, 3.55], [1.2, 6.26, 3.71], [0.49, 2.03, 6.69], [1.09, 9.39, 2.09], [5.36, 2.06, 8.97], [6.52, 10.94, 6.58], [6.32, 6.34, 5.71], [5.04, 2.46, 2.95], [6.71, 5.54, 7.19], [4.43, 10.0, 1.31], [7.35, 6.75, 8.74], [5.61, 0.25, 2.87], [2.63, 4.85, 0.86], [7.06, 2.66, 7.26], [5.77, 10.77, 9.03], [10.55, 10.35, 6.46], [3.4, 5.39, 8.76], [6.09, 2.69, 1.57], [1.14, 0.94, 5.48], [4.86, 3.11, 6.62], [5.27, 8.13, 9.04], [4.23, 4.09, 1.31], [1.71, 4.25, 9.88], [3.05, 2.32, 2.56], [9.78, 3.3, 6.19], [3.79, 3.73, 4.96], [2.11, 6.36, 6.49]], "N": [[7.49, 8.03, 0.09], [0.17, 3.86, 3.8], [7.61, 4.53, 3.75], [9.92, 9.07, 9.83], [10.87, 3.78, 0.85], [10.5, 6.79, 10.62], [9.9, 6.0, 2.28], [8.63, 4.92, 10.81], [10.48, 0.76, 0.5], [0.04, 1.64, 2.89], [6.52, 5.49, 1.43], [7.26, 7.31, 3.51]], "Si": [[0.67, 3.12, 2.29], [10.31, 10.74, 10.06], [8.72, 0.72, 7.43], [6.81, 9.66, 0.28], [0.35, 8.0, 9.45], [8.25, 4.87, 5.34], [10.47, 2.33, 4.36], [6.53, 5.72, 3.14], [7.34, 2.84, 3.49], [8.25, 7.49, 6.84], [6.19, 6.84, 0.38], [8.98, 6.98, 3.39], [10.68, 2.37, 10.73], [8.75, 4.95, 9.08], [8.62, 0.26, 5.07], [7.22, 4.15, 0.54], [10.89, 5.52, 3.71], [8.96, 7.69, 10.17], [6.92, 8.92, 4.4], [10.09, 5.4, 0.66], [10.31, 0.32, 2.13]]}}, "density": {"method": "It's an input.", "g_per_cm3": 1.89}, "pressure": {"method": "The static pressure at that density, in r²SCAN+rVV10 by our DFT code.", "known_error": "It was within 1.5 GPa of VASP's in 19 films. It depends on the quench, and isn't a prediction of a deposited film's stress.", "gpa": -1.6}, "thermal_conductivity": {"method": "Calculated by the harmonic theory of Allen and Feldman, in r²SCAN+rVV10 without spin, by our plane-wave PAW DFT code. That relaxed the cell's atoms again at its volume, to 0.003 eV/Å, and found its force constants by perturbation theory, at 500 eV and the k-point (¼, ¼, ¼). They were interpolated to 4×4×4 wavevectors. The long-ranged forces of the Born charges are left out in this cell, and the levels there are smeared by 0.05 eV. A mode's diffusivity sums its couplings to the others by the heat flux, and we gave that sum's delta function a Gaussian's standard deviation of 2 meV, which is four spacings of the lower half of the modes. The modes have Bose–Einstein statistics, and the structure is frozen at every temperature. Anharmonicity, the long free paths of sound waves, any electrons' heat and a film's interfaces are left out.", "known_error": "It failed its check, and can read far too low. For 17 films of silicon nitride, silicon and carbon at room temperature, it gave a median 0.7 of the measured value, and 0.4 to 1.0 for eight in ten. It told them apart no better than one constant does. Hydrogenated silicon came out at a third of the measured value, and a bulk diamond-like carbon at under a tenth. Three carbon films read 0.8 to 1.5 at room temperature, and 0.4 to 0.9 at 100 K.", "cautions": ["Some of these results are doubtful; see the notes after them."], "at_300_k_w_per_m_k": 0.79, "along_x_y_and_z_at_300_k_w_per_m_k": [0.462, 1.18, 0.729], "by_temperature_w_per_m_k": {"100 K": 0.326, "150 K": 0.496, "200 K": 0.625, "250 K": 0.72, "300 K": 0.79, "400 K": 0.881, "500 K": 0.936, "600 K": 0.97}, "notes_on_the_results": {"cautions": ["In this cell, halving or doubling the Gaussian changes the value at 100 K by 11%.", "Its response to a field was very uneven, or off by over 10% by the program's estimate, so it was run again without the field."]}}, "run_times": ["r²SCAN+rVV10 relaxation, perturbation theory with a field and Allen–Feldman sums in our DFT code (123 atoms): 847 s on 16 vCPUs (AMD EPYC).", "r²SCAN+rVV10 relaxation, perturbation theory and Allen–Feldman sums in our DFT code (123 atoms): 593 s on 16 vCPUs (AMD EPYC)."]}